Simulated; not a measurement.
{"material": "amorphous SiO₂/largely crystalline HfO₂ with an oxide layer of 75% Ge and 25% Pr", "family": "dipole layers between amorphous silica and largely crystalline hafnia", "design": {"dopant": "Ge", "codopant": "Pr", "share": 25}, "added_cations_1e14_per_cm2": {"Ge": 5.44, "Pr": 1.81}, "method": "Learned potentials made this structure. NEP89 quenched the two films, and PET-MAD relaxed them, and then, with every mass set to 25 u, melted the middle of the stack at 5000 K, held it at 3200 K for 4.5 ps, cooled it to 1400 K in 9 ps and then to 100 K, and relaxed it. r²SCAN in our DFT code at 500 eV (PAW, Γ point, dipole correction) then relaxed it for up to 12 steps, towards 0.12 eV/Å. Atoms tagged 0 stayed where the potentials put them, and those tagged 2 moved as one body. The undoped stacks' and crystalline oxides' values were calculated beforehand in our DFT code, with the same PAW files. A threshold shift is the vacuum step of a blank, which is the same stack with a layer of HfO₂, less this stack's. The learned potential is poor for open 4f shells, so it melted La in place of Pr, and only the DFT relaxation tells the two apart. There Pr is trivalent, with its 4f electrons held in the core, so their levels are left out of the gap.", "check_against_measurements": "This method missed its check: for six elements, differences between mean shifts were 0.32 V off, where 0.25 was allowed and predicting no change gives 0.44. That supports a large change's direction, and not its size. The other quantities are unchecked. No measured shift was compared for Ge. No measured shift was compared for Pr.", "limits": "There is no silicon channel, gate metal or fixed charge, and the layer was put at the interface by hand. The potentials have no explicit long-range electrostatics. PET-MAD's energies favour large dipoles more than r²SCAN's do, so it probably exaggerates differences between layers. The slab's free faces can set its gap. The melt's height is fixed by an assumed volume for each oxide, which the added thickness mostly repeats.", "note": "This is one small glass. Its step scatters from glass to glass by 0.6 to 1.2 V, depending on the layer, so only the mean of many is a prediction. A state's shares are as our DFT code divides it among the atoms, and another division would give other shares.", "caution": "Some of these results are doubtful; see the notes after them.", "zero_of_the_shifts": "The blank only adds HfO₂ to HfO₂, which should shift nothing, yet its vacuum step lies 0.26 ± 0.05 V from that of the stack with no layer, for an unknown cause. So the zero of these shifts is unsure by about that much, and those from the blank were mostly more negative than the measured ones. This layer's mean shift is negative from the blank and positive from the stack with no layer, so the calculation doesn't show which way it moves a threshold.", "threshold_shift_of_all_cells_V": {"mean": -0.194, "standard_error": 0.071, "cells": 126, "mean_from_the_stack_with_no_layer": 0.079}, "r2SCAN": {"vacuum_step_hafnia_less_silica_eV": -2.222, "slab_gap_eV": 3.867, "highest_filled_state_shares": {"O": 0.95, "Si": 0.05, "Hf": 0.0, "Ge": 0.0, "Pr": 0.0}, "lowest_empty_state_shares": {"O": 0.42, "Si": 0.0, "Hf": 0.53, "Ge": 0.03, "Pr": 0.01}, "threshold_shift_V": 0.946, "largest_force_left_eV_per_angstrom": 0.08, "dopants": {"Ge": {"effective_coordination_number": 3.98, "oxygen_bond_angstrom": 1.758, "share_of_its_oxygens_on_Si": 0.3, "share_of_its_oxygens_on_Hf": 0.45}, "Pr": {"effective_coordination_number": 4.83, "oxygen_bond_angstrom": 2.418, "share_of_its_oxygens_on_Si": 0.42, "share_of_its_oxygens_on_Hf": 0.5}}, "Si_O_Si_bridges": 45, "oxygens_on_one_Si": 7, "O_O_bonds": 0}, "structure_from_the_learned_potentials": {"cell_angstrom": [10.5, 10.5, 29.0], "elements": "O O O O O O Si O Si Si Si O O O O O Si Si Si O O O O O O Si Si Si O O O Si O O O O Si O O O O Si O O O O Si Si O O Si Si O O Si O O O O O Si Si Si Si O O O Si O O O Si O O Hf O O Hf Hf Hf O O O Hf O O O O Hf O O O Hf O O Hf O O O O Hf O Hf O O Hf O O O O O O Hf Hf Hf O Hf Hf O O O Hf Hf O Hf O O O Hf O Hf O O O O O O O O Hf Hf O O Hf O O O Ge O O O O Ge O O O Pr O Ge Ge Ge O O O Pr O Ge", "tags": "01000110010010111010110110011101111010000110111101110000110000011010101022221112112112212212212122211122122221112211111112221112121121212122221111111111111111111111111", "positions_angstrom": [[2.609, 7.785, 8.102], [7.488, 3.602, 11.564], [5.663, 5.964, 8.319], [4.306, 8.141, 6.154], [8.296, 1.01, 5.99], [8.727, 8.889, 10.952], [8.792, 2.62, 11.165], [8.242, 5.737, 7.314], [5.286, 4.387, 8.253], [9.633, 6.832, 13.353], [10.488, 8.053, 6.268], [6.395, 3.799, 7.243], [2.739, 5.975, 11.665], [2.153, 3.563, 5.534], [5.478, 3.763, 9.721], [1.498, 9.934, 8.777], [1.079, 6.269, 11.004], [8.825, 5.439, 5.828], [1.326, 8.319, 8.852], [3.838, 4.085, 7.591], [4.471, 1.156, 9.841], [4.801, 7.75, 12.143], [0.274, 1.742, 5.824], [8.179, 1.104, 11.256], [4.272, 10.416, 12.154], [6.728, 1.001, 6.321], [0.624, 3.317, 6.068], [4.064, 1.337, 11.41], [7.554, 6.909, 9.668], [0.191, 0.342, 10.756], [6.477, 1.127, 7.948], [5.593, 0.315, 9.037], [0.535, 6.73, 12.582], [6.588, 10.048, 10.021], [5.384, 5.147, 11.993], [6.797, 8.0, 7.338], [0.47, 3.572, 9.242], [1.538, 8.068, 5.75], [9.853, 0.628, 8.018], [2.889, 5.972, 6.078], [6.051, 10.086, 5.897], [5.181, 9.221, 12.804], [1.232, 2.108, 9.329], [4.785, 4.361, 5.174], [4.217, 6.002, 14.001], [1.15, 4.746, 10.145], [4.144, 6.263, 12.346], [0.529, 0.648, 9.176], [9.567, 6.902, 5.53], [9.411, 3.199, 9.754], [7.63, 10.066, 11.231], [8.659, 7.252, 10.782], [9.976, 4.324, 5.498], [4.895, 9.647, 8.218], [7.15, 6.618, 8.131], [6.222, 2.207, 5.337], [9.237, 8.02, 14.387], [1.479, 7.72, 10.318], [7.487, 4.775, 5.065], [0.604, 3.731, 7.622], [3.409, 4.463, 6.057], [5.507, 8.925, 6.9], [6.265, 3.812, 5.623], [5.86, 3.743, 11.274], [2.563, 1.894, 11.639], [0.049, 7.833, 7.92], [10.122, 2.637, 12.146], [2.859, 7.511, 6.518], [8.31, 6.725, 12.344], [9.984, 9.557, 5.919], [5.094, 2.494, 11.975], [9.77, 0.587, 6.411], [8.849, 3.647, 21.921], [1.856, 8.898, 21.928], [7.1, 10.311, 22.407], [3.6, 1.252, 23.935], [0.084, 4.844, 20.263], [3.725, 2.486, 17.109], [1.74, 3.634, 19.61], [5.351, 2.399, 23.509], [6.75, 9.624, 12.535], [5.262, 4.606, 18.262], [3.605, 8.943, 23.886], [0.227, 1.034, 17.985], [5.62, 6.988, 19.009], [1.853, 6.176, 22.119], [7.102, 6.502, 23.931], [9.938, 7.38, 16.918], [7.101, 5.061, 22.405], [1.852, 3.648, 21.924], [0.097, 1.073, 16.01], [5.354, 3.645, 21.922], [3.601, 10.311, 22.41], [7.08, 9.763, 20.102], [8.851, 8.896, 21.925], [7.064, 5.819, 18.094], [0.103, 6.502, 23.933], [5.35, 0.924, 22.121], [7.102, 1.253, 23.931], [1.297, 3.19, 14.311], [10.331, 6.2, 18.498], [7.01, 2.154, 19.579], [8.85, 2.399, 23.506], [3.603, 3.694, 23.88], [3.554, 4.855, 20.286], [1.854, 7.647, 23.511], [1.852, 0.926, 22.12], [0.101, 1.254, 23.933], [3.603, 6.5, 23.931], [1.714, 10.162, 18.053], [8.378, 7.185, 19.032], [1.726, 2.556, 17.812], [0.102, 10.313, 22.409], [3.602, 5.061, 22.405], [9.035, 8.901, 19.832], [7.106, 4.385, 16.532], [5.429, 3.392, 19.869], [3.762, 6.04, 18.583], [7.068, 4.742, 20.256], [9.073, 10.316, 18.439], [3.656, 10.101, 20.328], [5.352, 7.648, 23.507], [1.852, 2.399, 23.509], [0.101, 8.944, 23.884], [5.197, 8.802, 19.807], [3.289, 7.784, 19.39], [10.48, 2.366, 19.596], [8.852, 0.923, 22.118], [1.868, 9.191, 19.787], [5.35, 8.896, 21.922], [7.106, 0.404, 17.872], [5.463, 9.615, 18.039], [5.352, 6.173, 22.116], [8.828, 4.754, 18.394], [7.099, 8.944, 23.881], [8.511, 2.034, 17.468], [7.102, 3.695, 23.883], [7.725, 9.605, 16.401], [0.099, 3.695, 23.88], [0.101, 5.063, 22.406], [8.852, 7.648, 23.51], [8.852, 6.175, 22.119], [5.445, 1.444, 17.04], [8.718, 3.36, 19.814], [1.107, 0.545, 13.481], [3.664, 6.89, 16.643], [0.159, 10.18, 20.366], [0.902, 1.398, 11.965], [3.751, 4.138, 16.021], [7.287, 6.854, 16.244], [0.358, 7.749, 19.627], [4.879, 9.146, 14.379], [0.376, 4.532, 14.939], [3.737, 2.54, 19.2], [1.521, 5.823, 15.191], [10.061, 4.003, 16.37], [6.98, 5.096, 14.285], [9.512, 5.381, 14.155], [8.429, 3.241, 16.218], [3.244, 5.692, 15.428], [1.341, 1.515, 14.916], [9.954, 6.425, 10.399], [1.78, 5.307, 18.352], [2.922, 1.198, 15.677], [3.991, 9.528, 16.294], [8.011, 3.097, 14.542], [8.561, 8.097, 16.051]]}, "structure_after_r2SCAN": {"cell_angstrom": [10.5, 10.5, 29.0], "elements": "O O O O O O Si O Si Si Si O O O O O Si Si Si O O O O O O Si Si Si O O O Si O O O O Si O O O O Si O O O O Si Si O O Si Si O O Si O O O O O Si Si Si Si O O O Si O O O Si O O Hf O O Hf Hf Hf O O O Hf O O O O Hf O O O Hf O O Hf O O O O Hf O Hf O O Hf O O O O O O Hf Hf Hf O Hf Hf O O O Hf Hf O Hf O O O Hf O Hf O O O O O O O O Hf Hf O O Hf O O O Ge O O O O Ge O O O Pr O Ge Ge Ge O O O Pr O Ge", "tags": "01000110010010111010110110011101111010000110111101110000110000011010101022221112112112212212212122211122122221112211111112221112121121212122221111111111111111111111111", "positions_angstrom": [[2.609, 7.785, 8.102], [7.496, 3.514, 11.585], [5.663, 5.964, 8.319], [4.306, 8.141, 6.154], [8.296, 1.01, 5.99], [8.715, 8.812, 11.015], [8.811, 2.524, 11.192], [8.242, 5.737, 7.314], [5.286, 4.387, 8.253], [9.677, 6.605, 13.297], [10.488, 8.053, 6.268], [6.395, 3.799, 7.243], [2.794, 5.893, 11.586], [2.153, 3.563, 5.534], [5.498, 3.714, 9.699], [1.509, 9.913, 8.774], [1.109, 6.199, 10.956], [8.825, 5.439, 5.828], [1.326, 8.301, 8.857], [3.838, 4.085, 7.591], [4.489, 1.11, 9.858], [4.809, 7.652, 12.151], [0.274, 1.742, 5.824], [8.181, 1.026, 11.328], [4.267, 10.333, 12.156], [6.728, 1.001, 6.321], [0.624, 3.317, 6.068], [4.066, 1.258, 11.422], [7.557, 6.879, 9.668], [0.158, 0.3, 10.713], [6.477, 1.127, 7.948], [5.618, 0.292, 9.041], [0.585, 6.539, 12.548], [6.622, 10.022, 10.017], [5.448, 5.07, 11.972], [6.797, 8.0, 7.338], [0.47, 3.521, 9.234], [1.538, 8.068, 5.75], [9.853, 0.628, 8.018], [2.889, 5.972, 6.078], [6.051, 10.086, 5.897], [5.152, 9.127, 12.824], [1.252, 2.073, 9.312], [4.785, 4.361, 5.174], [4.205, 5.789, 13.944], [1.152, 4.689, 10.13], [4.176, 6.159, 12.309], [0.535, 0.623, 9.154], [9.567, 6.902, 5.53], [9.424, 3.119, 9.78], [7.616, 9.991, 11.27], [8.672, 7.187, 10.776], [9.976, 4.324, 5.498], [4.895, 9.647, 8.218], [7.15, 6.618, 8.131], [6.222, 2.207, 5.337], [9.331, 7.775, 14.357], [1.497, 7.68, 10.318], [7.487, 4.775, 5.065], [0.604, 3.731, 7.622], [3.409, 4.463, 6.057], [5.507, 8.925, 6.9], [6.265, 3.812, 5.623], [5.872, 3.657, 11.244], [2.559, 1.797, 11.657], [0.049, 7.833, 7.92], [10.148, 2.552, 12.163], [2.859, 7.511, 6.518], [8.342, 6.558, 12.308], [9.984, 9.557, 5.919], [5.09, 2.435, 11.974], [9.77, 0.587, 6.411], [8.815, 3.307, 21.809], [1.822, 8.558, 21.816], [7.066, 9.971, 22.294], [3.566, 0.912, 23.823], [0.035, 4.515, 20.159], [3.721, 2.19, 17.016], [1.712, 3.298, 19.502], [5.317, 2.058, 23.397], [6.72, 9.539, 12.556], [5.254, 4.289, 18.148], [3.571, 8.603, 23.774], [0.198, 0.695, 17.918], [5.587, 6.677, 18.87], [1.819, 5.836, 22.006], [7.068, 6.162, 23.818], [9.955, 7.107, 16.862], [7.067, 4.721, 22.293], [1.818, 3.308, 21.812], [0.065, 0.753, 15.947], [5.32, 3.305, 21.81], [3.567, 9.97, 22.298], [7.041, 9.425, 19.993], [8.817, 8.556, 21.812], [7.043, 5.512, 17.948], [0.069, 6.162, 23.821], [5.316, 0.584, 22.009], [7.068, 0.913, 23.819], [1.333, 2.884, 14.295], [10.312, 5.864, 18.394], [7.0, 1.839, 19.519], [8.816, 2.059, 23.394], [3.569, 3.353, 23.768], [3.535, 4.556, 20.181], [1.82, 7.307, 23.398], [1.818, 0.585, 22.008], [0.067, 0.913, 23.821], [3.569, 6.16, 23.819], [1.683, 9.791, 17.931], [8.342, 6.866, 18.907], [1.698, 2.203, 17.739], [0.068, 9.972, 22.297], [3.568, 4.721, 22.292], [9.0, 8.565, 19.719], [7.082, 4.082, 16.391], [5.419, 3.072, 19.755], [3.742, 5.706, 18.472], [7.036, 4.42, 20.153], [9.037, 9.999, 18.358], [3.61, 9.765, 20.222], [5.318, 7.308, 23.394], [1.818, 2.058, 23.396], [0.067, 8.604, 23.772], [5.165, 8.488, 19.677], [3.264, 7.482, 19.205], [10.448, 2.04, 19.516], [8.818, 0.582, 22.006], [1.831, 8.838, 19.687], [5.316, 8.556, 21.81], [7.075, 0.092, 17.756], [5.4, 9.335, 17.923], [5.318, 5.833, 22.004], [8.788, 4.445, 18.286], [7.065, 8.604, 23.769], [8.494, 1.742, 17.391], [7.068, 3.355, 23.77], [7.721, 9.299, 16.323], [0.065, 3.355, 23.768], [0.067, 4.723, 22.294], [8.818, 7.308, 23.397], [8.818, 5.835, 22.007], [5.465, 1.246, 17.028], [8.698, 3.047, 19.701], [1.066, 0.309, 13.395], [3.589, 6.604, 16.552], [0.138, 9.853, 20.246], [0.9, 1.29, 11.951], [3.682, 3.868, 15.966], [7.334, 6.544, 16.102], [0.321, 7.404, 19.546], [4.808, 9.008, 14.381], [0.35, 4.22, 14.836], [3.691, 2.256, 19.115], [1.483, 5.527, 15.077], [10.031, 3.735, 16.279], [7.068, 4.816, 14.116], [9.522, 5.117, 14.03], [8.408, 2.936, 16.116], [3.2, 5.406, 15.319], [1.324, 1.2, 14.872], [9.977, 6.399, 10.356], [1.751, 4.971, 18.26], [2.898, 0.86, 15.638], [3.792, 9.141, 16.294], [8.061, 2.778, 14.428], [8.587, 7.811, 15.974]]}, "notes_on_the_results": {"known_limit": "Where our DFT code holds a lanthanide's 4f shell in the core, it uses pslibrary's PAW files with an added f projector. That projector was set by agreement with VASP, so a repeat in VASP isn't wholly independent. "}, "run_times": ["melt and quench of 2 cells with the learned potential PET-MAD, 64 runs (167 atoms): 2,354 to 7,652 s each on 4 vCPUs (AMD EPYC, Intel Xeon).", "r²SCAN relaxation in our DFT code, 128 runs (167 atoms): 115 to 1,089 s each on 16 vCPUs (AMD EPYC, Intel Xeon).", "HSE06 single point in our DFT code, 4 runs (167 atoms): 449 to 905 s each on 16 vCPUs (AMD EPYC, Intel Xeon)."]}